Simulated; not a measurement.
{"material": "I-4 Ni₃P(110) on Pm-3m NiAl(110)", "family": "joints between two conductors", "design": {"substrate": "NiAl", "film": "Ni3P", "fit": 1}, "method": "One abrupt interface between two stoichiometric slabs in vacuum, at 0 K, with the film strained to the substrate. Indices are on the axes of each space group's standard setting. Each crystal was relaxed beforehand in r²SCAN+rVV10 in VASP. The learned potential PET-MAD ranked its faces and endings, and with D3 chose the arrangement, and but for magnetic metals and some other magnets set the film's thinning and inner displacements and each slab's far face, which DFT holds as they are. r²SCAN+rVV10 in our DFT code (PAW, 480 eV, dipole correction) relaxed up to 6 Å on each side of the interface, and the same atoms of each slab alone, for up to three pairs of endings. The values are those of the pair with the highest work of separation less the cost of its two cuts, which is the potential's less what the bare slabs gain in DFT.", "check_against_measurements": {"summary": "The works were compared with published values for 30 pairs. The 6 pairs of solid elements, whose values rest on estimated surface energies, were 0.27 J/m² off (root mean square), but the 24 of a metal on a carbide, nitride or boride, mostly measured as liquid drops and then raised by 28% (the median by which the solid metals' calculated surface energies exceed their liquids' measured surface tensions), were 1.3 J/m² too high on average, and their differences hardly beat predicting none (1.15 against 1.26 J/m²). The work functions of 41 faces, nearly all of elements, were 0.31 eV off, and 0.11 eV too low on average. Works between other compounds, and the distance, are unchecked. About a fifth of the library was added after this comparison: most of its magnets, ordered alloys and semimetals, every crystal of over 24 atoms, and those with Pr, Nd or a noble gas.", "properties": {"work of separation": {"bar": "missed, with an error in a change of 1.18 J/m², against a bar of 0.45 and 1.44 for predicting no change", "least_change_taken_as_resolved": "1.45 J/m²"}, "contact potential": {"bar": "missed, with an error in a change of 0.41 eV, against a bar of 0.30 and 0.82 for predicting no change", "least_change_taken_as_resolved": "0.45 eV"}}}, "warnings": ["Nothing tests whether the two crystals would react, or whether this interface could be grown. Other faces, endings or oxygen contents can give very different values."], "substrate": {"formula": "NiAl", "space_group": "Pm-3m", "lattice_lengths_A": [2.857, 2.857, 2.857], "face": "(110)", "cells_in_the_ending": 1, "outer_planes_before_relaxing": "NiAl, NiAl at 2.0 Å", "bare_work_function_eV": 4.89}, "film": {"formula": "Ni3P", "space_group": "I-4", "lattice_lengths_A": [8.844, 8.844, 4.317], "face": "(110)", "cells_in_the_ending": 1, "outer_planes_before_relaxing": "Ni₂, NiP at 0.4 Å, P at 1.0 Å, Ni at 1.3 Å", "note": "The lattice lengths are the unstrained crystal's, and the bare levels the strained film's.", "bare_work_function_eV": 4.88}, "fit": "4 cells of Ni₃P(110) on 9 of NiAl(110), with [001] along [2-21], in 103.9 Å² and 236 atoms; the film is strained by −0.7% and −3.1% in the plane and +2.2% along its normal", "values": {"work_of_separation_J_per_m2": 2.87, "shortest_distance_across_A": 2.31, "contact_potential_eV": -0.01}, "standard_errors": {}, "definitions": {"work_of_separation_J_per_m2": "The energy to part the interface into two relaxed slabs, with the film still strained.", "shortest_distance_across_A": "The shortest distance between an atom of the substrate and one of the film.", "contact_potential_eV": "The film's work function less the substrate's, on the bare faces that join."}, "search": ["the learned potential PET-MAD, with D3's dispersion, relaxed 32 placings, and has a work of separation of 3.10 J/m² for this one", "NiAl ends, before relaxing and in one cell of its face, in NiAl, NiAl at 2.0 Å", "Ni₃P ends, before relaxing and in one cell of its face, in Ni₂, NiP at 0.4 Å, P at 1.0 Å, Ni at 1.3 Å"], "other_endings": [], "bonding": "shortest distance across 2.31 Å (Ni–Al, the film's atom first); contacts within 1.17 times their covalent radii and 0.7 Å of both atoms' shortest: Ni–Al 16.4 per nm² at 2.31–2.86 Å, P–Ni 4.8 per nm² at 2.33–2.55 Å, Ni–Ni 16.4 per nm² at 2.40–2.85 Å, P–Al 1.0 per nm² at 2.66 Å", "structure": {"cell_A": [[2.857, 8.082, 0.0], [-11.429, 4.041, 0.0], [0.0, 0.0, 38.4]], "symbols": "Ni Al Ni Al Ni Al Ni Al Ni Al Ni Al Ni Al Ni Al Ni Al Ni Al Ni Al Ni Al Ni Al Ni Al Ni Al Ni Al Ni Al Ni Al Ni Al Ni Al Ni Al Ni Al Ni Al Ni Al Ni Al Ni Al Ni Al Ni Al Ni Al Ni Al Ni Al Ni Al Ni Al Ni Al Ni Al Ni Al Ni Al Ni Al Ni Al Ni Al Ni Al Ni Al Ni Al Ni Al Ni Al Ni Al Ni Al Ni Al Ni Al Ni Al Ni Al Ni Al Ni Al Ni Al Ni Ni P Ni P Ni Ni Ni Ni Ni Ni P Ni P Ni Ni Ni Ni P Ni P Ni Ni Ni Ni Ni Ni P Ni P Ni Ni Ni Ni P Ni P Ni Ni Ni Ni Ni Ni P Ni P Ni Ni Ni Ni P Ni P Ni Ni Ni Ni Ni Ni P Ni P Ni Ni Ni Ni P Ni P Ni Ni Ni Ni Ni Ni P Ni P Ni Ni Ni Ni P Ni P Ni Ni Ni Ni Ni Ni P Ni P Ni Ni Ni Ni P Ni P Ni Ni Ni Ni Ni Ni P Ni P Ni Ni Ni Ni P Ni P Ni Ni Ni Ni Ni Ni P Ni P Ni Ni", "substrate_atoms": 108, "positions_from_the_learned_potential_A": [[-8.57, 6.06, 7.75], [-7.14, 4.04, 7.61], [-8.57, 4.04, 9.73], [-7.14, 6.06, 9.67], [-8.57, 6.06, 11.69], [-7.14, 4.04, 11.7], [-8.57, 4.05, 13.67], [-7.15, 6.08, 13.72], [-8.56, 6.09, 15.79], [-7.14, 4.06, 15.66], [-8.57, 4.01, 17.54], [-7.09, 5.96, 17.82], [-8.57, 10.1, 7.75], [-7.14, 8.09, 7.61], [-8.57, 8.08, 9.73], [-7.14, 10.1, 9.67], [-8.57, 10.1, 11.69], [-7.14, 8.08, 11.7], [-8.57, 8.09, 13.77], [-7.15, 10.1, 13.71], [-8.59, 10.08, 15.75], [-7.12, 8.06, 15.83], [-8.63, 8.03, 17.81], [-7.09, 10.09, 17.64], [-5.71, 6.06, 7.75], [-4.29, 4.04, 7.61], [-5.72, 4.04, 9.73], [-4.29, 6.06, 9.67], [-5.71, 6.06, 11.69], [-4.29, 4.04, 11.7], [-5.71, 4.04, 13.68], [-4.29, 6.07, 13.71], [-5.7, 6.07, 15.72], [-4.26, 4.04, 15.65], [-5.65, 4.0, 17.52], [-4.26, 6.09, 17.77], [-5.71, 10.1, 7.75], [-4.29, 8.09, 7.61], [-5.72, 8.08, 9.73], [-4.29, 10.1, 9.67], [-5.71, 10.1, 11.69], [-4.29, 8.08, 11.7], [-5.72, 8.09, 13.77], [-4.3, 10.1, 13.69], [-5.7, 10.11, 15.69], [-4.31, 8.09, 15.82], [-5.69, 8.1, 18.08], [-4.26, 10.15, 17.72], [-2.86, 6.06, 7.75], [-1.43, 4.04, 7.61], [-2.86, 4.04, 9.73], [-1.43, 6.06, 9.67], [-2.86, 6.06, 11.69], [-1.43, 4.04, 11.7], [-2.84, 4.04, 13.7], [-1.43, 6.06, 13.71], [-2.87, 6.08, 15.74], [-1.42, 4.03, 15.75], [-2.9, 3.94, 17.66], [-1.42, 6.03, 17.7], [-5.71, 2.02, 7.75], [-1.43, 8.09, 7.61], [-2.86, 8.08, 9.73], [-4.29, 2.02, 9.67], [-2.86, 10.1, 11.69], [-1.43, 8.08, 11.7], [-2.88, 8.09, 13.72], [-4.28, 2.02, 13.7], [-2.9, 10.11, 15.67], [-1.44, 8.08, 15.68], [-2.79, 8.07, 17.74], [-4.32, 2.0, 17.56], [0.0, 2.02, 7.75], [-10.0, 4.04, 7.61], [2.86, 8.08, 9.73], [-10.0, 6.06, 9.67], [0.0, 2.02, 11.69], [-10.0, 4.04, 11.7], [0.0, 0.0, 13.69], [-9.99, 6.08, 13.72], [0.0, 2.02, 15.69], [-10.0, 4.04, 15.65], [-8.52, 12.02, 17.6], [-10.07, 6.04, 17.73], [0.0, 6.06, 7.75], [1.43, 4.04, 7.61], [-0.0, 4.04, 9.73], [1.43, 6.06, 9.67], [0.0, 6.06, 11.69], [1.43, 4.04, 11.7], [0.01, 4.05, 13.74], [1.43, 6.06, 13.71], [-0.01, 6.05, 15.71], [1.4, 4.04, 15.81], [-0.12, 3.97, 17.87], [1.39, 6.1, 17.78], [-2.86, 2.02, 7.75], [1.43, 8.09, 7.61], [-0.0, 8.08, 9.73], [-1.43, 2.02, 9.67], [-2.86, 2.02, 11.69], [1.43, 8.08, 11.7], [0.0, 8.09, 13.7], [-1.42, 2.02, 13.7], [-2.81, 2.01, 15.71], [1.43, 8.06, 15.69], [-0.05, 8.07, 17.61], [-1.42, 1.9, 17.72], [0.68, 8.57, 30.79], [-8.88, 10.91, 30.68], [0.52, 6.33, 30.62], [-6.45, 11.2, 30.44], [-9.06, 5.27, 30.04], [0.26, 0.76, 29.6], [-2.09, 1.61, 28.65], [1.19, 7.3, 28.61], [-8.03, 10.58, 28.21], [-9.07, 4.11, 28.1], [-0.06, 0.86, 27.22], [0.05, 6.66, 26.9], [0.41, 8.83, 26.28], [-9.59, 5.35, 26.31], [1.99, 7.03, 25.94], [-6.9, 11.21, 25.92], [-0.01, 6.52, 24.56], [-11.01, 4.8, 24.58], [1.23, 8.34, 24.16], [-8.64, 5.2, 24.2], [-6.87, 11.4, 23.57], [-8.99, 10.85, 23.24], [0.05, 7.71, 22.35], [-0.95, 1.28, 22.29], [-10.21, 4.54, 21.83], [-6.92, 10.19, 21.77], [2.05, 6.97, 20.86], [0.78, 8.72, 20.5], [-0.35, 6.82, 19.82], [-7.53, 11.47, 19.85], [-0.13, 1.12, 19.66], [-8.99, 5.19, 19.65], [-5.75, 8.57, 30.79], [-3.88, 6.87, 30.68], [-5.91, 6.33, 30.62], [-1.45, 7.16, 30.44], [-1.2, 9.31, 30.04], [-3.31, 8.84, 29.6], [-5.66, 9.69, 28.65], [-5.24, 7.3, 28.61], [-3.03, 6.54, 28.21], [-1.21, 8.16, 28.1], [-3.63, 8.94, 27.22], [-6.38, 6.66, 26.9], [-6.02, 8.83, 26.28], [-1.73, 9.39, 26.31], [-4.44, 7.03, 25.94], [-1.9, 7.17, 25.92], [-6.44, 6.49, 24.58], [-3.14, 8.85, 24.57], [-5.19, 8.33, 24.18], [-0.78, 9.27, 24.17], [-1.86, 7.35, 23.58], [-3.98, 6.8, 23.27], [-6.39, 7.7, 22.41], [-4.52, 9.34, 22.3], [-2.34, 8.6, 21.88], [-1.91, 6.14, 21.77], [-4.39, 6.92, 20.92], [-5.69, 8.68, 20.55], [-6.82, 6.83, 20.0], [-2.49, 7.41, 19.98], [-3.79, 9.06, 19.74], [-1.18, 9.15, 19.64], [-0.75, 4.53, 30.79], [-10.3, 6.87, 30.68], [-0.91, 2.28, 30.62], [-7.88, 7.16, 30.44], [-7.63, 9.31, 30.04], [1.69, 4.8, 29.6], [-0.66, 5.65, 28.65], [-0.24, 3.26, 28.61], [-9.46, 6.54, 28.21], [-7.64, 8.16, 28.1], [1.37, 4.9, 27.22], [-1.38, 2.62, 26.9], [-1.02, 4.79, 26.28], [-8.16, 9.39, 26.31], [0.56, 2.99, 25.94], [-8.33, 7.17, 25.92], [-1.45, 2.47, 24.56], [-9.57, 8.85, 24.58], [-0.19, 4.3, 24.18], [-7.21, 9.27, 24.19], [-8.29, 7.34, 23.61], [-10.42, 6.79, 23.3], [-1.39, 3.67, 22.38], [0.49, 5.32, 22.32], [-8.76, 8.6, 21.92], [-8.36, 6.11, 21.83], [0.62, 2.92, 20.97], [-0.68, 4.68, 20.55], [-1.8, 2.91, 19.88], [-8.91, 7.36, 20.02], [1.27, 4.98, 19.77], [-7.63, 9.21, 19.71], [-7.18, 4.53, 30.79], [-5.3, 2.82, 30.68], [-4.48, 10.37, 30.62], [-2.88, 3.12, 30.44], [-2.63, 5.27, 30.04], [-4.74, 4.8, 29.6], [-7.09, 5.65, 28.65], [-6.66, 3.26, 28.61], [-4.46, 2.5, 28.21], [-2.64, 4.11, 28.1], [-5.06, 4.9, 27.22], [-4.95, 10.7, 26.9], [-7.45, 4.79, 26.28], [-3.16, 5.35, 26.31], [-5.87, 2.99, 25.94], [-3.33, 3.13, 25.92], [-5.02, 10.54, 24.57], [-4.57, 4.8, 24.57], [-6.62, 4.28, 24.18], [-2.21, 5.22, 24.19], [-3.3, 3.31, 23.55], [-5.41, 2.76, 23.24], [-7.81, 3.64, 22.38], [-5.95, 5.3, 22.31], [-3.78, 4.54, 21.81], [-3.35, 2.1, 21.73], [-5.8, 2.88, 20.86], [-7.11, 4.6, 20.57], [-5.44, 10.88, 19.81], [-3.93, 3.33, 19.82], [-5.2, 5.03, 19.68], [-2.65, 5.27, 19.64]], "relaxed_positions_A": [[-8.57, 6.06, 7.75], [-7.14, 4.04, 7.61], [-8.57, 4.04, 9.73], [-7.14, 6.06, 9.67], [-8.57, 6.06, 11.69], [-7.14, 4.04, 11.7], [-8.57, 4.06, 13.67], [-7.15, 6.09, 13.73], [-8.57, 6.1, 15.82], [-7.15, 4.07, 15.68], [-8.58, 4.02, 17.57], [-7.1, 5.97, 17.82], [-8.57, 10.1, 7.75], [-7.14, 8.09, 7.61], [-8.57, 8.08, 9.73], [-7.14, 10.1, 9.67], [-8.57, 10.1, 11.69], [-7.14, 8.08, 11.7], [-8.57, 8.1, 13.77], [-7.15, 10.1, 13.72], [-8.59, 10.1, 15.76], [-7.12, 8.07, 15.84], [-8.62, 8.03, 17.84], [-7.1, 10.09, 17.65], [-5.71, 6.06, 7.75], [-4.29, 4.04, 7.61], [-5.72, 4.04, 9.73], [-4.29, 6.06, 9.67], [-5.71, 6.06, 11.69], [-4.29, 4.04, 11.7], [-5.72, 4.05, 13.69], [-4.28, 6.08, 13.72], [-5.69, 6.08, 15.75], [-4.25, 4.06, 15.67], [-5.65, 4.03, 17.54], [-4.27, 6.1, 17.82], [-5.71, 10.1, 7.75], [-4.29, 8.09, 7.61], [-5.72, 8.08, 9.73], [-4.29, 10.1, 9.67], [-5.71, 10.1, 11.69], [-4.29, 8.08, 11.7], [-5.72, 8.09, 13.77], [-4.3, 10.11, 13.69], [-5.7, 10.12, 15.71], [-4.31, 8.1, 15.84], [-5.71, 8.12, 18.12], [-4.26, 10.16, 17.74], [-2.86, 6.06, 7.75], [-1.43, 4.04, 7.61], [-2.86, 4.04, 9.73], [-1.43, 6.06, 9.67], [-2.86, 6.06, 11.69], [-1.43, 4.04, 11.7], [-2.84, 4.05, 13.7], [-1.44, 6.07, 13.72], [-2.88, 6.1, 15.78], [-1.42, 4.04, 15.76], [-2.9, 3.95, 17.69], [-1.42, 6.03, 17.73], [-5.71, 2.02, 7.75], [-1.43, 8.09, 7.61], [-2.86, 8.08, 9.73], [-4.29, 2.02, 9.67], [-2.86, 10.1, 11.69], [-1.43, 8.08, 11.7], [-2.88, 8.11, 13.72], [-4.28, 2.03, 13.71], [-2.9, 10.14, 15.69], [-1.45, 8.09, 15.69], [-2.78, 8.08, 17.77], [-4.32, 2.02, 17.59], [0.0, 2.02, 7.75], [-10.0, 4.04, 7.61], [2.86, 8.08, 9.73], [-10.0, 6.06, 9.67], [0.0, 2.02, 11.69], [-10.0, 4.04, 11.7], [-0.0, 0.01, 13.69], [-9.99, 6.09, 13.72], [-0.0, 2.04, 15.72], [-10.0, 4.06, 15.66], [-8.51, 12.04, 17.61], [-10.08, 6.05, 17.75], [0.0, 6.06, 7.75], [1.43, 4.04, 7.61], [-0.0, 4.04, 9.73], [1.43, 6.06, 9.67], [0.0, 6.06, 11.69], [1.43, 4.04, 11.7], [0.01, 4.06, 13.74], [1.43, 6.06, 13.72], [-0.01, 6.07, 15.74], [1.4, 4.06, 15.83], [-0.12, 3.98, 17.9], [1.4, 6.11, 17.81], [-2.86, 2.02, 7.75], [1.43, 8.09, 7.61], [-0.0, 8.08, 9.73], [-1.43, 2.02, 9.67], [-2.86, 2.02, 11.69], [1.43, 8.08, 11.7], [0.0, 8.09, 13.7], [-1.42, 2.03, 13.71], [-2.82, 2.02, 15.73], [1.43, 8.07, 15.71], [-0.06, 8.07, 17.64], [-1.42, 1.91, 17.74], [0.68, 8.57, 30.87], [-8.87, 10.91, 30.76], [0.53, 6.33, 30.7], [-6.44, 11.21, 30.52], [-9.06, 5.28, 30.12], [0.27, 0.76, 29.69], [-2.09, 1.62, 28.73], [1.2, 7.31, 28.69], [-8.03, 10.59, 28.29], [-9.06, 4.12, 28.18], [-0.05, 0.86, 27.3], [0.05, 6.67, 26.98], [0.41, 8.84, 26.36], [-9.58, 5.35, 26.39], [1.99, 7.04, 26.02], [-6.9, 11.22, 26.0], [-0.01, 6.52, 24.62], [-10.99, 4.8, 24.64], [1.25, 8.34, 24.23], [-8.62, 5.19, 24.26], [-6.87, 11.38, 23.63], [-8.99, 10.85, 23.3], [0.05, 7.71, 22.41], [-0.95, 1.28, 22.34], [-10.22, 4.54, 21.9], [-6.92, 10.19, 21.81], [2.07, 6.97, 20.92], [0.78, 8.7, 20.54], [-0.36, 6.81, 19.87], [-7.51, 11.47, 19.89], [-0.12, 1.11, 19.72], [-8.98, 5.19, 19.68], [-5.74, 8.57, 30.87], [-3.87, 6.87, 30.76], [-5.9, 6.33, 30.7], [-1.44, 7.17, 30.52], [-1.2, 9.32, 30.12], [-3.3, 8.84, 29.69], [-5.66, 9.7, 28.73], [-5.23, 7.31, 28.69], [-3.03, 6.55, 28.29], [-1.2, 8.16, 28.18], [-3.62, 8.95, 27.3], [-6.37, 6.67, 26.98], [-6.02, 8.84, 26.36], [-1.73, 9.39, 26.39], [-4.44, 7.04, 26.02], [-1.9, 7.18, 26.0], [-6.43, 6.49, 24.64], [-3.12, 8.85, 24.63], [-5.18, 8.33, 24.25], [-0.76, 9.26, 24.24], [-1.86, 7.34, 23.64], [-3.99, 6.8, 23.32], [-6.39, 7.69, 22.46], [-4.52, 9.34, 22.34], [-2.33, 8.6, 21.93], [-1.92, 6.13, 21.83], [-4.39, 6.92, 20.97], [-5.7, 8.67, 20.59], [-6.83, 6.81, 20.05], [-2.48, 7.4, 20.03], [-3.78, 9.06, 19.79], [-1.18, 9.16, 19.68], [-0.74, 4.53, 30.87], [-10.3, 6.87, 30.76], [-0.9, 2.29, 30.7], [-7.87, 7.17, 30.52], [-7.63, 9.32, 30.12], [1.7, 4.8, 29.69], [-0.66, 5.66, 28.73], [-0.23, 3.27, 28.69], [-9.46, 6.55, 28.29], [-7.63, 8.16, 28.18], [1.38, 4.9, 27.3], [-1.37, 2.63, 26.98], [-1.02, 4.79, 26.36], [-8.16, 9.39, 26.39], [0.56, 3.0, 26.02], [-8.32, 7.18, 26.0], [-1.44, 2.46, 24.62], [-9.56, 8.86, 24.64], [-0.18, 4.3, 24.25], [-7.19, 9.26, 24.25], [-8.29, 7.33, 23.67], [-10.41, 6.79, 23.36], [-1.4, 3.67, 22.45], [0.49, 5.31, 22.36], [-8.76, 8.59, 21.96], [-8.37, 6.1, 21.87], [0.61, 2.91, 21.03], [-0.69, 4.66, 20.6], [-1.79, 2.89, 19.93], [-8.92, 7.36, 20.06], [1.27, 4.98, 19.82], [-7.63, 9.22, 19.74], [-7.17, 4.53, 30.87], [-5.3, 2.83, 30.76], [-4.47, 10.37, 30.7], [-2.87, 3.13, 30.52], [-2.63, 5.28, 30.12], [-4.73, 4.8, 29.69], [-7.09, 5.66, 28.73], [-6.66, 3.27, 28.69], [-4.46, 2.51, 28.29], [-2.63, 4.12, 28.18], [-5.05, 4.9, 27.3], [-4.95, 10.71, 26.98], [-7.45, 4.79, 26.36], [-3.16, 5.35, 26.39], [-5.87, 3.0, 26.02], [-3.32, 3.14, 26.0], [-5.01, 10.54, 24.63], [-4.56, 4.8, 24.64], [-6.6, 4.28, 24.24], [-2.2, 5.22, 24.26], [-3.29, 3.3, 23.62], [-5.41, 2.76, 23.3], [-7.81, 3.64, 22.44], [-5.95, 5.3, 22.35], [-3.78, 4.53, 21.89], [-3.34, 2.1, 21.78], [-5.8, 2.88, 20.92], [-7.11, 4.58, 20.6], [-5.44, 10.86, 19.84], [-3.91, 3.34, 19.9], [-5.18, 5.02, 19.74], [-2.64, 5.26, 19.69]], "largest_force_eV_per_A": 0.015}, "run_times": ["structure search with the learned potential PET-MAD and D3 (236 atoms): 347 s on 16 vCPUs (AMD EPYC).", "r²SCAN+rVV10 relaxation of a slab in our DFT code, 3 runs (108 to 236 atoms): 73 to 910 s each on 16 vCPUs (AMD EPYC, Intel Xeon).", "r²SCAN+rVV10 single point of a slab in our DFT code (236 atoms): 485 s on 60 vCPUs (AMD EPYC).", "r²SCAN+rVV10 single point of a slab in our DFT code, 2 runs (108 to 128 atoms): 66 to 680 s each on 16 vCPUs (AMD EPYC, Intel Xeon)."]}